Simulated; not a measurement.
{"formula": "C22H28N2O4", "space_group": "P-1", "property": "Bader charges", "method": {"name": "r²SCAN+rVV10, with Bader's analysis of the density", "program": "our DFT code", "known_error": "In our tests on over 100 crystals, our DFT code's and VASP's mean charges of an element differed by 0.01 e in the median, and by about 0.3 e at most, in perchlorates, where our DFT code's match a calculation with all the electrons."}, "notes": ["Sites are numbered by element in the order of the structure's list, and are given only where an element's atoms differ by 0.05 e or more.", "A Bader charge is not an oxidation state: in a salt it's usually smaller, and in an alloy it also counts how the atoms share the space.", "Our own script averages the atoms' charges, and gives any maximum of the density on a bond between two like atoms of a non-metal or metalloid to those atoms.", "The remaining notes are on the crystal's structure and ground state.", "In a crystal of molecules, the gap in r²SCAN+rVV10 was typically 35 to 45% narrower than by G₀W₀ in our tests."], "values": {"mean_charges_e": {"C": 0.23, "H": 0.08, "O": -1.18, "N": -1.29}, "charges_of_unlike_sites_e": {"C1": -0.04, "C2": 0.54, "C3": 0.03, "C4": -0.03, "C5": 0.35, "C6": 0.62, "C7": 0.47, "C8": -0.04, "C9": 0.0, "C10": -0.02, "C11": 0.7, "H1": 0.02, "H2": 0.1, "H3": 0.02, "H4": 0.05, "H5": 0.05, "H6": 0.0, "H7": 0.04, "H8": 0.04, "H9": 0.05, "H10": 0.03, "H11": 0.01, "H12": 0.05, "H13": 0.62, "H14": 0.01, "O1": -1.15, "O2": -1.21}, "mean_basin_volumes_Å3": {"C": 9.3, "H": 6.4, "O": 14.1, "N": 15.0}}, "structure": {"cell": {"a": 6.761, "b": 6.849, "c": 10.541, "alpha": 92.81, "beta": 99.28, "gamma": 101.68}, "sites": [["C", "2i", 0.012, 0.1618, 0.3465], ["C", "2i", 0.052, 0.6609, 0.677], ["C", "2i", 0.1042, 0.5003, 0.0399], ["C", "2i", 0.1163, 0.0234, 0.701], ["C", "2i", 0.1532, 0.2936, 0.0363], ["C", "2i", 0.2485, 0.6674, 0.7488], ["C", "2i", 0.2687, 0.5454, 0.4224], ["C", "2i", 0.3084, 0.0308, 0.7719], ["C", "2i", 0.363, 0.7662, 0.4405], ["C", "2i", 0.3775, 0.8539, 0.7964], ["C", "2i", 0.4195, 0.1396, 0.132], ["H", "2i", 0.0395, 0.1876, 0.0766], ["H", "2i", 0.0653, 0.1609, 0.6816], ["H", "2i", 0.1089, 0.5557, 0.1398], ["H", "2i", 0.1616, 0.1657, 0.403], ["H", "2i", 0.1455, 0.2388, 0.9358], ["H", "2i", 0.2242, 0.6025, 0.0027], ["H", "2i", 0.2757, 0.477, 0.5144], ["H", "2i", 0.29, 0.8435, 0.5066], ["H", "2i", 0.3205, -0.0086, 0.1005], ["H", "2i", 0.3453, 0.4663, 0.3585], ["H", "2i", 0.3472, 0.8322, 0.3482], ["H", "2i", 0.4088, 0.1734, 0.8089], ["H", "2i", 0.4524, 0.5373, 0.8243], ["H", "2i", 0.4737, 0.2094, 0.5206], ["O", "2i", 0.0587, 0.5257, 0.3636], ["O", "2i", 0.3079, 0.4954, 0.7692], ["N", "2i", 0.3577, 0.3012, 0.1074]], "relaxed_in": "r²SCAN+rVV10", "starting_structure": "a measured one from the Crystallography Open Database"}, "ground_state": {"method": "r²SCAN+rVV10", "program": "our DFT code", "energy_above_hull_meV_per_atom": 173, "magnetic_order": "none"}, "run_times": {"this_property": ["Our DFT code, r²SCAN+rVV10 single point with Bader charges (56 atoms, 90 k-points): 28 s on 16 vCPUs (AMD EPYC)."]}}